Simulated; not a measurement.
{"formula": "KCaAsI6", "space_group": "P312", "property": "relaxed structure and formation energy", "method": {"name": "r²SCAN+rVV10", "program": "our DFT code"}, "notes": ["A learned potential took the relaxation's first steps, and DFT finished it. No distortion of lower symmetry was looked for, except any that an order of spins or orbitals brings, so the crystal may be unstable against one.", "The values with spin–orbit coupling rest on a further run, with no atom moved. All the others leave it out. In our tests on six compounds, our DFT code and VASP differed by 0.01 eV per atom on average in the coupling's effect on the formation energy.", "The hull is built from a list of measured and predicted phases of these elements, in the same method. Most of those were relaxed by a learned potential and then loosely by DFT, which in a few left the potential's cell as it was.", "The formation energy is relative to bcc K, fcc Ca, grey As and solid I₂.", "Our list of phases has no other structure of this formula, so none was compared.", "The gap of a halide in r²SCAN+rVV10 is typically 25 to 35% too narrow, by our tests.", "With spin–orbit coupling a gap in r²SCAN+rVV10 is usually too narrow, so it needn't be nearer the real one than the gap without."], "values": {"formation_energy_eV_per_atom": -1.034, "energy_above_hull_meV_per_atom": 53, "cohesive_energy_eV_per_atom": 2.69, "band_gap_eV": 2.67, "gap_is_direct": false, "least_direct_gap_eV": 2.69, "density_g_per_cm3": 4.01, "volume_Å3_per_atom": 42.07, "magnetic_order": "none", "formation_energy_with_spin_orbit_eV_per_atom": -1.021, "band_gap_with_spin_orbit_eV": 2.43, "least_direct_gap_with_spin_orbit_eV": 2.44, "dimensions_of_bonding": 3, "is_polar": false, "nearest_neighbours_Å": {"As–I": 2.88, "Ca–I": 3.1, "K–I": 3.45}, "neighbours": {"K": "6 I at 3.45 Å [KI₆ octahedron, angles 86 to 93°]", "Ca": "6 I at 3.10 Å [CaI₆ octahedron, angles 80 to 96°]", "As": "6 I at 2.88 Å [AsI₆ octahedron, angles 88 to 96°]", "I": "1 As at 2.88 Å, 1 Ca at 3.10 Å and 1 K at 3.45 Å"}, "lowest_mixture_of_other_formulas": [{"formula": "KCaI3", "space_group": "Cmcm", "share_of_atoms": 0.556, "formation_energy_eV_per_atom": -1.798, "structure_is_from": "the Materials Project"}, {"formula": "AsI3", "space_group": "R-3", "share_of_atoms": 0.444, "formation_energy_eV_per_atom": -0.198, "structure_is_from": "the Materials Project"}], "energy_above_that_mixture_meV_per_atom": 53}, "structure": {"cell": {"a": 7.717, "c": 7.342}, "sites": [["K", "1a", 0, 0, 0], ["Ca", "1d", "1/3", "2/3", 0.5], ["As", "1f", "2/3", "1/3", 0.5], ["I", "6l", 0.3772, 0.022, 0.7321]], "relaxed_in": "r²SCAN+rVV10", "before_relaxation": {"source": "a calculated one from the Alexandria database", "space_group": "P312", "cell": {"a": 7.833, "c": 7.743}, "sites": [["K", "1a", 0, 0, 0], ["Ca", "1d", "1/3", "2/3", 0.5], ["As", "1f", "2/3", "1/3", 0.5], ["I", "6l", 0.3793, 0.0227, 0.7212]]}}, "notes_on_the_results": {"notes": ["Through its 6 I, Ca shares edges with 3 As. Through its 6 I, As shares edges with 3 Ca. That count leaves out K.", "No moments survive from a start with parallel spins.", "The band gap is indirect, from a point near k = (0.21, 0.21, 0.32) to a point near k = (0.31, 0.31, 0.22). At their nearest, the two edges' k-points lie 0.19 Å⁻¹ apart. The least direct gap lies at a point near k = (0.23, 0.22, 0.28). Here k is in the reciprocal axes of the conventional cell."], "on_the_method": {"known_error": "On compounds with a large volume per atom in our tests, it missed measured formation enthalpies by 0.06 eV per atom and volumes by 1.7% on average. Its competing phases and elements may have used any of our builds. Put on one zero, their energies agreed within 0.13 meV per atom in nine of ten, but about one magnetic run in fifty ended in another state."}}, "run_times": {"relaxation_and_ground_state": ["The learned potential PET-MAD, first guess at the structure, which DFT may not use (9 atoms): 15 s on 4 vCPUs (AMD EPYC).", "Our DFT code, r²SCAN+rVV10 single point, 2 runs (9 atoms, 3×3×3 k-mesh): 13 s and 25 s (spin-polarised) on 4 vCPUs (Intel Xeon).", "Our DFT code, r²SCAN+rVV10 relaxation (9 atoms, 3×3×3 k-mesh, 7 steps): 36 s on 4 vCPUs (Intel Xeon).", "Our DFT code, r²SCAN+rVV10 relaxation (9 atoms, 5×5×5 k-mesh, 2 steps): 10 s on 16 vCPUs (Intel Xeon).", "Our DFT code, r²SCAN+rVV10 single point with band energies (9 atoms, 3×3×3 k-mesh, bands at 40 k-points): 44 s on 4 vCPUs (Intel Xeon).", "Our DFT code, r²SCAN+rVV10 single point with band energies, 2 runs (9 atoms, 3×3×3 k-mesh): 13 s (bands at 50 k-points) and 21 s (bands at 62 k-points) on 16 vCPUs (Intel Xeon).", "Our DFT code, r²SCAN+rVV10+SOC single point with band energies, 2 runs (9 atoms, 3×3×3 k-mesh): 20 s (bands at 12 k-points) and 23 s (with a search for the band edges over many further k-points) on 16 vCPUs (Intel Xeon).", "Together these used 32 vCPU-minutes."]}}